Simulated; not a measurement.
{"formula": "TiW3", "space_group": "Fm-3m", "property": "orbital make-up of the electronic states", "method": {"name": "r²SCAN, with Löwdin's projections of the states", "program": "our DFT code", "known_error": "In our tests on 61 crystals, our DFT code and VASP agreed within 0.05 eV on a centre and 1 point on a share nine times in ten, but another choice of orbitals often changes a share by 10 to 60% of itself, and typically moves a centre by 0.1 eV, or by 0.3 for an early metal's d and 0.7 for a metal's p."}, "notes": ["Our DFT code projects the states on free atoms' orbitals, made orthogonal by Löwdin's method, and our own script averages over energy, so counts and shares are approximate.", "A shell's centre is the mean energy of the middle 80% of its filled states, over all its element's atoms, and its marks are the means around their 10% and 90% points. Its count includes its share of the bonds, so a formally empty shell has one too.", "Energies are from the Fermi level, and states are counted down to −17 eV. A shell may have gaps between its marks, so its centre is a mean and needn't be a level. Weight in a distant band can pull a mark far out, and the centre too.", "Densities of states are of both spins, and are converged to about 5%, except beside narrow peaks and in dips. Those at the Fermi level are averaged over about 0.1 eV, so beside a steep edge they take in its tail.", "The rest of the states lies in shells that aren't named, such as most elements' outer s, or in no orbital, as between the atoms. Most metals' empty p shells aren't projected on, so their neighbours' counts and shares take in part of that weight.", "These states are calculated without spin–orbit coupling, which would split W 5d."], "caution": "The crystal's structure or ground state is in some doubt; see the notes after the results.", "structure": {"cell": {"a": 6.32}, "sites": [["Ti", "4a", 0, 0, 0], ["W", "4b", 0.5, 0.5, 0.5], ["W", "8c", 0.25, 0.25, 0.25]], "relaxed_in": "r²SCAN", "starting_structure": "an ordered model of a disordered alloy, made by putting other elements into a structure from the Materials Project or the Crystallography Open Database and relaxing it with the learned potential PET-OMat"}, "values": {"filled_shells": {"Ti 3d": {"electrons_per_atom": 2.9, "centre_eV": -1.61, "lower_mark_eV": -4.2, "upper_mark_eV": -0.3}, "W 5d": {"electrons_per_atom": 5.0, "centre_eV": -2.33, "lower_mark_eV": -4.3, "upper_mark_eV": -0.6}}, "states_at_the_fermi_level_per_eV_per_atom": 0.78, "mean_states_per_eV_per_atom_in_ranges_from_the_fermi_level": {"−1.5 to 0 eV": 1.21, "−0.3 to 0 eV": 0.92, "0 to 0.3 eV": 0.65, "0 to 1.5 eV": 0.43}, "shares_at_the_fermi_level_percent": {"W 5d": 54, "Ti 3d": 30, "the rest": 16}, "states_at_the_fermi_level_per_eV_per_atom_of_its_element": {"Ti 3d": 0.94, "W 5d": 0.56}}, "ground_state": {"method": "r²SCAN", "program": "our DFT code", "energy_above_hull_meV_per_atom": 35, "magnetic_order": "none"}, "notes_on_the_results": {"notes": ["Within 1.5 eV of the Fermi level the density of states, per eV and atom and averaged over about 0.1 eV, is highest (1.46) at −0.60 eV. It stays above half of that from −2.63 to +0.13 eV. Within 1.5 eV of the Fermi level it is lowest (0.29) at +0.65 eV.", "The remaining notes are on the crystal's structure and ground state.", "Another structure of this formula, one built by analogy with a form of TiMo₃, in space group Immm, lies 12 meV per atom below the crystal."]}, "run_times": {"this_property": ["Our DFT code, r²SCAN single point with density of states (4 atoms, 10×10×10 k-mesh, 18×18×18 k-mesh for the density of states): 9 s on 4 vCPUs (AMD EPYC)."]}}